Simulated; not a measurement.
{"formula": "TiO2", "space_group": "I4_1/amd", "property": "a dopant's or impurity's charge states, levels and formation energy", "of": {"defect": "Sr on Ti's site"}, "series": ["Guests on Ti's site in TiO2 (I4_1/amd)", "Sr on Ti's site in different crystals"], "results": {"r²SCAN": {"method": {"name": "r²SCAN supercell at one k-point, searched from several starting structures in PBEsol, corrected for its size, and set against HSE06's band edges, with the energies of the states that are stable or nearly so from a larger supercell of 144 atoms", "program": "VASP 6.6.1 for the supercells and the alignment of the band edges, and our DFT code for the host's permittivities, gap in HSE06 and competing phases, with our own scripts for the search, the relaxations and the size correction", "known_error": "As it's run here, against 16 measured levels of s and p elements on a site (12 in Si or Ge), this method was 0.09 eV off on average, or 7% of the gap (34% at worst), where guessing mid-gap is 31% off. That passed our mark. It gave no value for 2 more. The tests of the method as it's run here weren't blind: the calculation, and our rules for which values count, were refined after results on those cases had been seen, though nothing was fitted to them. Formation energies were checked only for 8 interstitial 3d metals in Si, and were 0.43 eV (16%) from measured ones on average, and mostly too low.", "formation_energies": "They are VASP's, all lowered by 0.09 eV, which is our DFT code's difference from it on single points at a charge of −2, each with its own elements. That is because VASP's PAW files here are lighter."}, "values": {"host_band_gap_in_HSE06_eV": 3.63, "stable_charges": [0, -2], "further_charges_may_be_stable": true, "transition_levels": [{"charges": "0/-2", "above_valence_band_eV": 1.48, "below_conduction_band_eV": 2.16}], "formation_energy_with_fermi_level_at_valence_band_top_eV": {"0": 5.42, "-2": 8.38}, "formation_energy_with_fermi_level_in_mid_gap_eV": 4.74, "growth_for_these_energies": {"favours_the_defect": "most", "chemical_potentials_from_elements_at_0_K_eV": {"Sr": -6.16, "Ti": -7.8}, "in_equilibrium_with": ["O₂ gas at 1000 K and 1 bar", "solid SrTiO₃ from the Materials Project"]}}, "bader_charges": {"method": "Bader's partition of r²SCAN's density in our DFT code, on VASP's structures and spins, in units of e. They are usually much smaller than formal charges.", "by_the_cell's_charge": {"0": {"guest": 1.61, "atom_that_it_replaces": 2.37, "nearest_neighbours": [{"element": "O", "count": 6, "mean_charge": -1.09, "in_the_perfect_crystal": -1.19}]}, "−2": {"guest": 1.57, "atom_that_it_replaces": 2.37, "nearest_neighbours": [{"element": "O", "count": 6, "mean_charge": -1.17, "in_the_perfect_crystal": -1.19}]}}}, "second_code": {"method": "Our DFT code repeated the stable states in r²SCAN as single points on VASP's structures and spins, with its own PAW files and its own energies of the elements. It then searched each for a lower electronic state, with the spin free and the atoms held. The structures, the band edges, any change in a larger supercell and any hydrogen-like estimate are taken from the first calculation, so those aren't checked.", "levels_above_valence_band": {"(0/−2)": {"VASP_eV": 1.48, "dft_eV": 1.49, "difference_as_percent_of_the_gap": 0.4}}, "formation_energy_from_the_elements_in_mid_gap": {"VASP_eV": 6.48, "dft_eV": 6.39, "difference_as_percent": -1.3}, "search_by_charge": {"0": "It found no state more than 0.05 eV lower.", "−2": "It found no state more than 0.05 eV lower."}}}, "HSE06": {"method": {"name": "HSE06 supercell at one k-point, with the atoms relaxed from where r²SCAN left them after a search in PBEsol, and corrected for its size, with r²SCAN's changes of energy in a larger supercell of 144 atoms", "program": "Our DFT code, after the semilocal runs in VASP 6.6.1, with our own scripts for the search, the relaxations and the size correction", "known_error": "As it's run here, against 18 measured levels of s and p elements on a site (13 in Si or Ge), this method was 0.08 eV off on average, or 9% of the gap (36% at worst), and mostly too high, where guessing mid-gap is 32% off. That passed our mark. The tests of the method as it's run here weren't blind: the calculation, and our rules for which values count, were refined after results on those cases had been seen, though nothing was fitted to them."}, "values": {"host_band_gap_eV": 3.67, "stable_charges": [0, -2], "further_charges_may_be_stable": true, "transition_levels": [{"charges": "0/-2", "above_valence_band_eV": 1.62, "below_conduction_band_eV": 2.06}]}}, "DD-RSH-CAM": {"method": {"name": "DD-RSH-CAM supercell at one k-point, with the atoms relaxed from where r²SCAN left them after a search in PBEsol, and corrected for its size, with r²SCAN's changes of energy in a larger supercell of 144 atoms", "program": "Our DFT code, after the semilocal runs in VASP 6.6.1, with our own scripts for the search, the relaxations and the size correction", "known_error": "As it's run here, against 16 measured levels of s and p elements on a site (13 in Si or Ge), this method was 0.10 eV off on average, or 10% of the gap (42% at worst), and mostly too high, where guessing mid-gap is 31% off. That passed our mark. It gave no value for 2 more. The tests of the method as it's run here weren't blind: the calculation, and our rules for which values count, were refined after results on those cases had been seen, though nothing was fitted to them."}, "values": {"host_band_gap_eV": 4.66, "stable_charges": [0, -2], "further_charges_may_be_stable": true, "transition_levels": [{"charges": "0/-2", "above_valence_band_eV": 2.14, "below_conduction_band_eV": 2.52}]}}}, "formation_energy_from_the_elements_in_mid_gap": {"about": "The guest comes from its element at 0 K, and any atom that it replaces returns to its own, so no compound limits their chemical potentials. The Fermi level is in the middle of HSE06's gap, and each method has its own lowest charge there. The elements have r²SCAN's structures and magnetic orders in each method, but for weak moments and moves worth under 0.05 eV, and any change that r²SCAN found in a larger supercell is added in each. Unless it's noted otherwise, the r²SCAN and rev-vdW-DF2 values are VASP's, shifted by our DFT code's difference from it on single points in r²SCAN. The HSE06 value comes from the same code and supercells as its levels, with no dispersion forces. The rev-vdW-DF2 value comes from single points in VASP on r²SCAN's structures and spins, at each charge within 0.5 eV of the lowest in r²SCAN. HSE06's and rev-vdW-DF2's formation energies haven't been checked against measurements. HSE06's value rests on elemental Ti, and a hybrid is poorly suited to a metal with partly filled d bands.", "r²SCAN": {"program": "VASP, shifted towards our DFT code", "charge": -2, "energy_eV": 6.39}, "HSE06": {"program": "our DFT code", "charge": -2, "energy_eV": 6.55, "by_charge_with_fermi_level_at_valence_band_top_eV": {"0": 6.99, "−2": 10.22}}, "rev-vdW-DF2": {"program": "VASP, shifted towards our DFT code", "charge": -2, "energy_eV": 5.88}, "agreement": {"on_the_sign": "they agree", "spread_eV": 0.67, "spread_as_percent_of_the_mean_size": 11}}, "explaining_quantities": {"about": "These are for the first supercell, and the charges that came out stable, except those whose energy is only an estimate. Each functional relaxes from the last one's structure, and stops once it's predicted to gain under 8 meV more (16 in r²SCAN, after its first step), so distances may be a few hundredths of an Å off its own minimum, or still the last one's. One k-point can split bonds that should be equal, by as much as 6% for a soft centre in a narrow gap, and so a splitting of that size doesn't show a real distortion. A guest's move off its site may be false too. Orbitals are Kohn–Sham ones at the supercell's one k-point, which misses the band edges, and count from that functional's own valence-band top with no correction for the cell's charge, so they aren't transition levels. The nearest atoms needn't all be bonded.", "host_band_edges_on_r²SCAN's_structure_with_the_mean_potentials_aligned": {"r²SCAN": {"valence_band_top_eV": 0.0, "conduction_band_bottom_eV": 2.51}, "HSE06": {"valence_band_top_eV": -0.63, "conduction_band_bottom_eV": 3.0}}, "host_static_permittivity_in_r²SCAN_principal_values": [27.2, 58.1, 58.1], "r²SCAN": {"moments_and_shares": "within VASP's atomic spheres", "nearest_atoms_of_the_replaced_atom_Å": {"O": [1.93, 1.93, 1.93, 1.93, 1.99, 1.99]}, "by_charge": {"0": {"nearest_atoms_Å": {"O": [2.28, 2.37, 2.42, 2.44, 2.5]}, "guest_off_its_site_Å": 0.61, "largest_move_of_a_host_atom_Å": 1.14, "the_cell's_moment_μB": 0, "highest_filled_orbital": {"eV": 0.11, "percent_on_the_guest": 0}, "lowest_empty_orbital": {"eV": 3.01, "percent_on_the_guest": 0}}, "-2": {"no_atom_moved_in_this_functional": true, "nearest_atoms_Å": {"O": [2.2, 2.2, 2.2, 2.2, 2.38, 2.38]}, "guest_off_its_site_Å": 0.01, "largest_move_of_a_host_atom_Å": 0.39, "the_cell's_moment_μB": 0, "highest_filled_orbital": {"eV": -0.03, "percent_on_the_guest": 0}, "lowest_empty_orbital": {"eV": 3.0, "percent_on_the_guest": 0}}}}, "HSE06": {"moments_and_shares": "Hirshfeld's and Voronoi's, in our DFT code", "nearest_atoms_of_the_replaced_atom_Å": {"O": [1.94, 1.94, 1.93, 1.93, 1.98, 1.98]}, "by_charge": {"0": {"nearest_atoms_Å": {"O": [2.26, 2.35, 2.41, 2.46, 2.5]}, "guest_off_its_site_Å": 0.58, "largest_move_of_a_host_atom_Å": 1.15, "the_cell's_moment_μB": 0, "highest_filled_orbital": {"eV": 0.13, "percent_on_the_guest": 0}, "lowest_empty_orbital": {"eV": 4.22, "percent_on_the_guest": 0}}, "-2": {"nearest_atoms_Å": {"O": [2.22, 2.22, 2.22, 2.22, 2.37, 2.37]}, "guest_off_its_site_Å": 0.01, "largest_move_of_a_host_atom_Å": 0.4, "the_cell's_moment_μB": 0, "highest_filled_orbital": {"eV": -0.07, "percent_on_the_guest": 0}, "lowest_empty_orbital": {"eV": 4.18, "percent_on_the_guest": 0}}}}, "DD-RSH-CAM": {"moments_and_shares": "Hirshfeld's and Voronoi's, in our DFT code", "nearest_atoms_of_the_replaced_atom_Å": {"O": [1.94, 1.94, 1.94, 1.94, 1.96, 1.96]}, "by_charge": {"0": {"nearest_atoms_Å": {"O": [2.23, 2.26, 2.33, 2.41, 2.46, 2.5]}, "guest_off_its_site_Å": 0.5, "largest_move_of_a_host_atom_Å": 1.13, "the_cell's_moment_μB": 0, "highest_filled_orbital": {"eV": 0.03, "percent_on_the_guest": 0}, "lowest_empty_orbital": {"eV": 5.19, "percent_on_the_guest": 0}}, "-2": {"nearest_atoms_Å": {"O": [2.23, 2.23, 2.23, 2.23, 2.36, 2.36]}, "guest_off_its_site_Å": 0.0, "largest_move_of_a_host_atom_Å": 0.4, "the_cell's_moment_μB": 0, "highest_filled_orbital": {"eV": -0.06, "percent_on_the_guest": 0}, "lowest_empty_orbital": {"eV": 5.16, "percent_on_the_guest": 0}}}}}, "structure": {"host": {"relaxed_in": "r²SCAN", "relaxed_by": "our DFT code", "origin_choice": 2, "cell": {"a": 3.778, "c": 9.58}, "sites": [["Ti", "4a", 0, 0.75, 0.125], ["O", "8e", 0, 0.25, 0.0823]], "starting_structure": "a measured one from the Crystallography Open Database"}, "defect_in_r²SCAN": {"supercell_vectors_Å": [[0.0, 0.0, 9.58], [-7.555, 7.555, 0.0], [-9.444, -1.889, 4.79]], "the_16_nearest_atoms_from_the_guest_by_charge_Å": {"0": [["O", -1.94, 0.87, 0.69], ["O", 2.13, 0.51, 0.64], ["O", 0.18, 0.56, -2.29], ["O", 0.19, -2.18, -1.03], ["O", 0.11, 0.53, 2.38], ["O", 0.19, 2.46, -0.39], ["Ti", 0.15, -1.18, -2.81], ["Ti", -1.77, 0.69, 2.55], ["Ti", 1.95, 0.57, 2.49], ["Ti", 0.13, 2.46, -2.27], ["Ti", 0.18, -3.51, 0.38], ["O", -1.73, -1.28, -2.82], ["O", -1.81, -1.27, 2.86], ["O", -1.69, -3.15, 0.57], ["Ti", -3.68, 0.62, 0.16], ["O", -3.53, -1.27, -0.29]], "-2": [["O", 2.1, -0.03, 0.65], ["O", 0.02, -2.11, -0.64], ["O", -0.13, 2.1, -0.64], ["O", -2.11, 0.06, 0.64], ["O", -0.01, -0.01, -2.38], ["O", 0.0, 0.0, 2.38], ["Ti", -0.03, 1.87, -2.5], ["Ti", 1.87, -0.02, 2.51], ["Ti", 0.01, -1.9, -2.5], ["Ti", -1.9, 0.01, 2.5], ["Ti", 3.83, -0.02, 0.08], ["Ti", -0.03, 3.83, -0.07], ["Ti", 0.01, -3.83, -0.07], ["Ti", -3.84, 0.02, 0.07], ["O", 1.84, 1.94, -2.81], ["O", -1.95, -1.85, 2.82]]}}}, "notes": {"on all the methods": ["Charges from 0 to −2 were calculated, in a supercell of 72 atoms whose images lie 9.6 Å apart. There, at one mean-value k-point, away from Γ, VASP relaxed 27 defect structures with PBEsol, and then, with r²SCAN, the best at each charge that the defect held. A relaxation stops, often at its first step in the second functional, once it is predicted to gain under 4 meV more in the first or 8 meV in the second (16 after its first step), and that gain is counted. One that runs out of steps may have up to 50 meV left. The size correction (after Kumagai and Oba) uses a static permittivity of 27 to 58 by axis. Of the structures in PBEsol, 16 began from random distortions, at charges of 0 and −2, and ten of these came to no usable end. Where PBEsol left other forms near the best there, the lowest few were relaxed in r²SCAN too. That stage found no clearly lower state that is counted.", "No run was made at a positive charge, since the search stops where PBEsol shows no level of the defect's own for more holes, so such a state isn't ruled out.", "This Sr has no valence electron left to give once the defect's charge is −2, so at 0 the further holes are on the host's atoms.", "Only the nearest neighbours are listed, so longer bonds may be left out.", "Every value leaves out spin–orbit coupling, which in r²SCAN hardly changes the host's gap.", "The host was relaxed with its symmetry kept. On a coarser k-mesh that both codes took, VASP's gap with the supercell's PAW files differs from our DFT code's in HSE06 by −0.082 eV (−2.3%), and in DD-RSH-CAM by −0.095 eV (−2.1%). The conduction-band bottom is set by our DFT code's gap, so depths below it from VASP's cells would change by as much against VASP's own.", "DD-RSH-CAM's share of exact exchange comes from the electronic permittivity in r²SCAN, and wasn't made self-consistent. Fitted to the screening in the random-phase approximation on r²SCAN's bands, its inverse range is 1.39 Å⁻¹.", "The search can still miss a lower structure. In 91 settled defects of a random sample, twelve further random starting structures at each charge that they held lowered the least energy at some Fermi level by over 0.1 eV in 11, in r²SCAN's first supercell. The median of those falls was 0.4 eV (17% of the gap), and the largest 1.9 eV. Counting unstable charges too, 27 of 424 states fell by over 0.1 eV. This record's values include no such further random structures.", "To scale any error here, 0.1 eV is 2.8% of this crystal's gap in HSE06. The tests and other runs of ours that the methods' notes cite mostly used earlier builds of the programs."], "on r²SCAN": ["Aligned by the mean electrostatic potential, HSE06's valence-band top lies 0.63 eV below r²SCAN's, and its conduction-band bottom 0.49 eV above r²SCAN's, whose gap is 2.51 eV with the supercell's settings. Unless it is said below, a deep level stays put while those edges move, so its depth changes by that edge's shift.", "With r²SCAN, VASP also relaxed the states that are stable or nearly so in a larger supercell, of 144 atoms whose images lie 12.2 Å apart, and corrected them likewise. That changed their energies by −0.11 eV at 0, −0.02 eV at −1 with the hole trapped and +0.07 eV at −2. The results include those changes, while the structures and the relaxation that follows a capture are the first cell's. Any other charge takes the change of the nearest one that was repeated without a trapped carrier. Counting from the valence-band top, the first cell alone gave (0/−2) at 1.39 eV.", "The level (0/−2) takes more than one electron at once (negative U), and there the charge −1 lies 0.37 eV higher with its hole self-trapped (and its self-interaction taken out).", "At a charge of −2, it has 6 O at 2.20 to 2.38 Å, where Ti had 6 O at 1.93 to 1.99 Å.", "The following capture's numbers are only for information, and aren't settled, since one of its two states is never stable. At a charge of −1 the defect can capture an electron from the conduction-band bottom, which frees 2.52 eV. The atoms then move, by 6.0 amu^½ Å in mass-weighted distance, and give 1.39 eV to phonons, so the emission peaks at 1.13 eV. Of that relaxation, 0.31 eV is the correction for the cell's size, mostly for the ions' polarisation beyond it. The motion and its forces are only those within the cell. By the forces that set off that motion, the phonons' mean energy is 66 meV, and so the Huang–Rhys factor is 21. That makes the band 0.71 eV wide at half its height in the cold, and 0.77 eV at 300 K. The two states' parabolas cross 0.23 eV up, which is the classical barrier to capture without light. Any error in HSE06's gap passes into these energies. This capture is at the level (−1/−2), 1.11 eV above the valence-band top and 2.52 eV below the conduction-band bottom. That isn't among the levels above, since the state at a charge of −1 misses being stable by 0.37 eV where it comes nearest. In that state the hole traps itself. It is shared by two O, which close from 2.34 to 2.17 Å and hold 53% and 22% of its orbital.", "With the Fermi level at the valence-band top, the formation energy is 7.26 eV at a charge of −1. By these runs that charge is never stable.", "O₂ is taken as no richer than at 1000 K and 1 bar, and all else is at 0 K.", "The supercell's shape and volume were held, and the strain around this Sr reaches its images, so the formation energies may be too high or too low.", "In such a compound of Ti, HSE06's gap may be too wide as well as too narrow, and the levels' depths err with it. The edges' error also passes into the formation energies of charged states, and of those with a shallow or localised carrier.", "The chemical potentials rest on energies at 0 K in r²SCAN, by our DFT code, of the elements, the host and any competing phases, each relaxed within its symmetry and searched for lower magnetic states in small cells. Those phases were picked from lists of known and predicted crystals by earlier calculations and learned potentials' estimates, so one may have been missed. Unmeasured cells that seem to be only the host with a little of the guest weren't counted.", "Between the charges 0 and −2 this Sr's Bader charge changes by only 0.04 e, so the carriers that make that difference probably lie mostly on the host's atoms."], "on HSE06": ["Our DFT code then relaxed the perfect cell and three of the defect's structures in HSE06, on the same lattice. The perfect cell's atoms moved by up to 0.01 Å, which gained 0.06 eV, and the defect's structures were given the same moves beforehand. The valence-band top and the gap of 3.67 eV are HSE06's by our DFT code for the crystal's own cell, whose atoms were relaxed likewise, but on a k-mesh and with its symmetry kept. That widened the gap by 0.04 eV.", "At each structure's end our DFT code searched for a lower electronic state, with the net spin free. The atoms were held in that search, so it can miss a state that is lower only once they have moved. For the states that count it found none more than 0.03 eV lower.", "With r²SCAN, VASP also relaxed the states that are stable or nearly so in a larger supercell, of 144 atoms whose images lie 12.2 Å apart, and corrected them likewise. That changed their energies by −0.11 eV at 0, −0.02 eV at −1 and +0.07 eV at −2. HSE06 wasn't run in that cell, and its energies at those charges are given the same changes. Any other charge takes the change of the nearest one that was repeated without a trapped carrier. Where its own hole is spread and not trapped, that state takes the change of the one without it.", "As the Fermi level rises through the gap, the defect's charge goes from 0 to −2. (0/−2) lies 1.62 eV above the valence-band top and 2.06 eV below the conduction-band bottom. It takes more than one electron at once (negative U), and there the charge −1 lies 0.42 eV higher. No positive state was found to be stable in the gap.", "Counting from the valence-band top, the study from r²SCAN's energies, in HSE06's gap of 3.63 eV on r²SCAN's structure, has (0/−2) at 1.48 eV.", "At a charge of −2, it has 6 O at 2.22 to 2.37 Å, where Ti had 6 O at 1.94 to 1.97 Å.", "The defect's own relaxation in HSE06 gained 0.08 eV at 0, 0.12 eV at −1 and 0.05 eV at −2.", "The following capture's numbers are only for information, and aren't settled, since one of its two states isn't counted as stable. At a charge of −1 the defect can capture a hole from the valence-band top, which frees 2.04 eV. Its luminescence isn't settled, since with the atoms held the charge of 0 didn't stay on the defect, so these numbers are only for information. The atoms then move, by 4.1 amu^½ Å in mass-weighted distance, and give 2.64 eV to phonons, which is more than that, so it gives off no light. Of that relaxation, 0.23 eV is the correction for the cell's size, mostly for the ions' polarisation beyond it. The motion and its forces are only those within the cell. By the forces that set off that motion, the phonons' mean energy is 21 meV, and so the Huang–Rhys factor is 125. The two states' parabolas cross 0.03 eV up, which is the classical barrier to capture without light. Any error in HSE06's gap passes into these energies. This capture is at the level (0/−1), 2.04 eV above the valence-band top and 1.64 eV below the conduction-band bottom. That isn't among the levels above, since the state at a charge of −1 misses being stable by 0.42 eV where it comes nearest. In that state, with one unpaired electron and 70% of the atoms' spin on one O, it has 6 O at 2.23 to 2.40 Å, where Ti had 6 O at 1.94 to 1.97 Å, and lies 0.4 Å off the site, and 2 O atoms have moved 0.7 to 0.8 Å away from the defect's site.", "In such a compound of Ti, HSE06's gap may be too wide as well as too narrow, and the levels' depths err with it."], "on DD-RSH-CAM": ["Our DFT code then relaxed the perfect cell and three of the defect's structures in DD-RSH-CAM, on the same lattice. The perfect cell's atoms moved by up to 0.02 Å, which gained 0.19 eV, and the defect's structures were given the same moves beforehand. The valence-band top and the gap of 4.66 eV are DD-RSH-CAM's by our DFT code for the crystal's own cell, whose atoms were relaxed likewise, but on a k-mesh and with its symmetry kept. That widened the gap by 0.09 eV. DD-RSH-CAM's share of exact exchange falls from 100% at short range to 17% at long range, which is the inverse of the crystal's electronic permittivity, and is half way between at 0.3 Å. Where a band edge is made of d levels whose shell isn't full, DD-RSH-CAM's gap can be far too wide: by 1 to 3 eV in the monoxides from MnO to NiO (Liu et al., 2020, J. Phys.: Condens. Matter 32, 015502). In our tests it is 0.7 eV too wide in TiO₂, whose shell is empty, and in LiCoO₂, whose cobalt has no moment, it is 6.5 eV where HSE06 gives 4.2.", "At each structure's end our DFT code searched for a lower electronic state, with the net spin free. The atoms were held in that search, so it can miss a state that is lower only once they have moved. For the states that count it found none more than 0.03 eV lower.", "With r²SCAN, VASP also relaxed the states that are stable or nearly so in a larger supercell, of 144 atoms whose images lie 12.2 Å apart, and corrected them likewise. That changed their energies by −0.11 eV at 0, −0.02 eV at −1 and +0.07 eV at −2. DD-RSH-CAM wasn't run in that cell, and its energies at those charges are given the same changes. Any other charge takes the change of the nearest one that was repeated without a trapped carrier. Where its own hole is spread and not trapped, that state takes the change of the one without it.", "As the Fermi level rises through the gap, the defect's charge goes from 0 to −2. (0/−2) lies 2.14 eV above the valence-band top and 2.52 eV below the conduction-band bottom. It takes more than one electron at once (negative U), and there the charge −1 lies 0.19 eV higher. No positive state was found to be stable in the gap.", "Counting from the valence-band top, the study from r²SCAN's energies, in HSE06's gap of 3.6 eV, has (0/−2) at 1.48 eV. That puts (0/−2) 2.16 eV below HSE06's conduction-band bottom.", "At a charge of −2, it has 6 O at 2.23 to 2.36 Å, where Ti had 6 O at 1.94 to 1.96 Å. At a charge of 0, it has 6 O at 2.23 to 2.50 Å, where Ti had 6 O at 1.94 to 1.96 Å, and lies 0.5 Å off the site, and one O atom has moved 1.1 Å away from the defect's site, and two O have formed a bond of 1.44 Å.", "The defect's own relaxation in DD-RSH-CAM gained 0.19 eV at 0, 0.30 eV at −1 and 0.09 eV at −2.", "The following capture's numbers are only for information, and aren't settled, since one of its two states isn't counted as stable. At a charge of 0 the defect can capture an electron from the conduction-band bottom, which frees 2.33 eV. Its luminescence isn't settled, since with the atoms held the charge of −1 didn't stay on the defect, so these numbers are only for information. The atoms then move, by 4.2 amu^½ Å in mass-weighted distance, and give 2.72 eV to phonons, which is more than that, so it gives off no light. Of that relaxation, 0.09 eV is the correction for the cell's size, mostly for the ions' polarisation beyond it. The motion and its forces are only those within the cell. By the forces that set off that motion, the phonons' mean energy is 11 meV, and so the Huang–Rhys factor is 254. The two states' parabolas cross 0.01 eV up, which is the classical barrier to capture without light. Any error in DD-RSH-CAM's gap passes into these energies. This capture is at the level (0/−1), 2.33 eV above the valence-band top and 2.33 eV below the conduction-band bottom. That isn't among the levels above, since the state at a charge of −1 misses being stable by 0.19 eV where it comes nearest. In that state, with one unpaired electron and 75% of the atoms' spin on one O, it has 6 O at 2.23 to 2.39 Å, where Ti had 6 O at 1.94 to 1.96 Å, and lies 0.3 Å off the site, and 2 O atoms have moved 0.7 Å away from the defect's site."]}, "run_times": ["HSE06 single point, with a search for lower states, in our DFT code, 2 runs (72 atoms): 349 to 452 s each on 8 vCPUs (AMD EPYC, Intel Xeon).", "HSE06 relaxation, with a search for lower states, in our DFT code, 4 runs (72 atoms): 170 to 626 s each on 8 vCPUs (AMD EPYC).", "HSE06 band edges of the host in our DFT code (6 atoms): 8 s on 16 vCPUs (AMD EPYC).", "HSE06 relaxation of the host's own cell in our DFT code (6 atoms): 70 s on 8 vCPUs (Intel Xeon).", "HSE06 band edges of the host in our DFT code (6 atoms): 18 s on 8 vCPUs (AMD EPYC).", "DD-RSH-CAM single point, with a search for lower states, in our DFT code, 2 runs (72 atoms): 396 to 1,338 s each on 8 vCPUs (AMD EPYC).", "DD-RSH-CAM relaxation, with a search for lower states, in our DFT code, 4 runs (72 atoms): 197 to 1,519 s each on 8 vCPUs (AMD EPYC, Intel Xeon).", "DD-RSH-CAM band edges of the host in our DFT code (6 atoms): 13 s on 16 vCPUs (AMD EPYC).", "DD-RSH-CAM relaxation of the host's own cell in our DFT code (6 atoms): 35 s on 8 vCPUs (AMD EPYC).", "DD-RSH-CAM band edges of the host in our DFT code (6 atoms): 32 s on 8 vCPUs (AMD EPYC).", "HSE06 single point of a reference in our DFT code, 2 runs (1 to 2 atoms): 17 to 37 s each on 8 vCPUs (AMD EPYC).", "r²SCAN single point, with a search for lower states, in our DFT code, 3 runs (72 atoms): 30 to 225 s each on 8 vCPUs (AMD EPYC, Intel Xeon).", "r²SCAN single point of a reference in our DFT code, 2 runs (1 to 2 atoms): 3 to 6 s each on 8 vCPUs (AMD EPYC)."]}